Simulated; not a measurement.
{"formula": "Zn2As2O7", "space_group": "C2/m", "property": "lattice thermal conductivity", "of": {"temperature_K": 300}, "method": {"name": "harmonic phonons by finite displacements in r²SCAN", "program": "Our DFT code for the forces and phonopy 4.13 for the interpolation, with our own scripts for the force constants and sums", "known_error": "In our tests of r²SCAN, 11 of 136 crystals with a measured structure had an imaginary mode, and in 7 crystals whose lowest mode was at 20i to 73i cm⁻¹, VASP's lay within 9 cm⁻¹ of it."}, "notes": ["Wavevectors q are in the reciprocal axes of the conventional cell.", "The remaining notes are on the crystal's structure and ground state.", "The gap in r²SCAN is typically 20 to 30% too narrow, by our tests."], "caution": "Some of these results are doubtful; see the notes after them.", "values": {"conductivity_W_per_m_K": null}, "structure": {"cell": {"a": 6.678, "b": 8.447, "c": 4.794, "beta": 104.77}, "sites": [["Zn", "4g", 0, 0.3079, 0], ["As", "4i", 0.2299, 0, 0.4036], ["O", "2c", 0, 0, 0.5], ["O", "4i", 0.4043, 0, 0.7265], ["O", "8j", 0.2309, 0.1656, 0.2121]], "relaxed_in": "r²SCAN", "starting_structure": "a calculated one from the Materials Project"}, "ground_state": {"method": "r²SCAN", "program": "our DFT code", "energy_above_hull_meV_per_atom": 10, "magnetic_order": "none"}, "notes_on_the_results": {"notes": ["No conductivity was calculated, since the Boltzmann equation needs every phonon to be real.", "There are imaginary modes at 6 of the 6 wavevectors that were calculated. The lowest calculated mode is 87i cm⁻¹ at q = (0, 0, 1/2). It has 81% of its kinetic energy on O and 19% on Zn. O moves furthest. So the crystal would distort at 0 K, unless zero-point motion prevents it. Heat can make such a structure stable, which harmonic phonons can't show.", "The remaining notes are on the crystal's structure and ground state.", "Another structure of this formula, a measured one (COD 2104874) in space group C2/c, lies 10 meV per atom below the crystal."]}, "run_times": {"this_property": ["Our DFT code, r²SCAN single point, 23 runs (11 atoms, 128 k-points): 12 to 23 s each on 4 vCPUs (Intel Xeon), summing to 6.6 min.", "Our DFT code, r²SCAN single point, 67 runs (22 atoms): from 9 s (64 k-points) to 19 s (4×4×4 k-mesh) on 16 vCPUs (Intel Xeon), summing to 15 min.", "Our DFT code, r²SCAN DFPT permittivity and Born charges with their ground state (11 atoms, 80 k-points, further k-points of its own for the field's response): 48 s on 4 vCPUs (Intel Xeon Platinum 8488C).", "phonopy, phonon spectrum and thermal properties from given force constants (11 atoms): 9 s on 4 vCPUs (Intel Xeon).", "phonopy, phonon density of states from given force constants (11 atoms): 4 s on 4 vCPUs (Intel Xeon).", "Together these used 4.6 vCPU-hours."]}}